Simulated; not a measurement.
{"formula": "Zn2SiO4", "space_group": "R-3", "property": "phonon spectrum", "method": {"name": "harmonic phonons by finite displacements in r²SCAN", "program": "The DFT code for the forces and phonopy 4.13 for the interpolation, with our own scripts for the force constants and sums", "known_error": "In our tests of r²SCAN on insulators without moments, the highest optical frequency at Γ, without any longitudinal shift, was typically 1.3% from the measured one (91 crystals) and the entropy at 298 K 1.2% (62), with nine in ten within about 6 and 4%, but one soft polar mode was 30% too low."}, "notes": ["The force constants are from frozen waves at 4 distinct wavevectors, on a superlattice that is at least 17 Å across.", "The LO–TO splitting is from Born charges and ε∞ found by perturbation theory with r²SCAN.", "The optical frequencies at Γ are without the shift of the longitudinal modes.", "The sums over the modes are given whether or not the crystal survives to each temperature, and leave out anharmonicity and thermal expansion.", "An instability between the calculated wavevectors could be missed, as could a weak one to a uniform strain.", "The Debye temperature is that of a Debye spectrum with the same mean frequency, and can lie far from the usual one, which rests on the sound waves.", "The dispersion's lines are in the reciprocal axes of the conventional cell, and run from Γ up to the wave that doubles the primitive cell. A point with * is interpolated, which is least sure for the lowest branches, and can make a real mode imaginary. At ζ = 0 the longitudinal modes have their shift for that direction. Only the lowest and the highest modes are listed, and … stands for the rest.", "Wavevectors q are in the reciprocal axes of the conventional cell. After ≡ comes the shortest equivalent one.", "The remaining notes are on the crystal's structure and ground state.", "The gap in r²SCAN is typically 20 to 30% too narrow, by our tests."], "structure": {"cell": {"a": 13.942, "c": 9.289}, "sites": [["Zn", "18f", 0.0171, 0.2094, 0.0844], ["Zn", "18f", 0.0222, 0.2145, 0.4183], ["Si", "18f", 0.0155, 0.2114, 0.7504], ["O", "18f", 0.0036, 0.3219, 0.7488], ["O", "18f", 0.077, 0.2057, 0.8965], ["O", "18f", 0.082, 0.2079, 0.6068], ["O", "18f", 0.105, 0.2156, 0.25]], "relaxed_in": "r²SCAN", "starting_structure": "a measured one from the Crystallography Open Database"}, "values": {"has_imaginary_modes": false, "highest_frequency_cm-1": 1005, "optical_frequencies_at_gamma_cm-1": [75, 75, 78, 78, 88, 88, 96, 96, 99, 109, 109, 110, 110, 113, 126, 137, 137, 137, 141, 141, 141, 148, 156, 158, 158, 161, 161, 171, 182, 188, 196, 196, 196, 196, 210, 212, 212, 212, 212, 214, 225, 225, 233, 233, 245, 250, 250, 252, 257, 266, 267, 267, 283, 293, 293, 295, 295, 375, 375, 376, 384, 386, 388, 394, 394, 397, 397, 399, 399, 456, 456, 456, 460, 460, 478, 478, 478, 489, 494, 494, 505, 549, 556, 556, 571, 574, 574, 581, 581, 589, 591, 592, 592, 600, 608, 608, 616, 623, 623, 867, 868, 868, 871, 871, 871, 891, 891, 892, 893, 902, 902, 911, 912, 912, 912, 933, 933, 951, 951, 954, 959, 976, 976], "highest_longitudinal_frequency_at_gamma_cm-1": 1005, "frequencies_at_zone_boundary_cm-1": {"q = (0, 1/2, 1) ≡ (1/2, 1/2, 0)": [43, 50, 71, 74, 80, 81, 90, 98, 99, 100, 103, 106, 109, 110, 116, 118, 125, 130, 132, 137, 140, 142, 145, 145, 148, 151, 153, 158, 168, 169, 175, 184, 184, 186, 190, 191, 199, 201, 202, 205, 210, 211, 216, 218, 224, 225, 232, 242, 250, 255, 259, 260, 267, 267, 278, 288, 292, 292, 296, 298, 368, 382, 386, 387, 387, 393, 394, 395, 396, 396, 399, 399, 453, 457, 459, 462, 468, 472, 477, 479, 486, 492, 493, 521, 551, 552, 553, 568, 574, 579, 581, 583, 587, 595, 598, 603, 605, 610, 611, 621, 622, 627, 868, 868, 869, 869, 870, 871, 892, 892, 895, 899, 900, 903, 910, 914, 918, 923, 925, 937, 953, 957, 965, 983, 989, 991], "q = (1/2, 0, 1/2)": [56, 58, 69, 73, 89, 90, 92, 94, 104, 105, 105, 110, 111, 112, 119, 124, 127, 130, 135, 136, 141, 145, 150, 151, 154, 156, 159, 159, 165, 167, 167, 169, 187, 188, 192, 193, 195, 199, 203, 205, 207, 216, 216, 219, 221, 226, 227, 228, 245, 250, 256, 260, 262, 264, 278, 278, 289, 294, 298, 298, 369, 373, 381, 383, 384, 389, 399, 399, 401, 401, 407, 408, 453, 456, 457, 460, 469, 474, 484, 484, 488, 490, 503, 505, 554, 554, 554, 569, 576, 577, 578, 580, 592, 593, 599, 602, 605, 608, 614, 619, 625, 626, 868, 868, 868, 870, 871, 871, 891, 893, 895, 896, 903, 905, 909, 918, 922, 924, 926, 934, 939, 952, 975, 982, 989, 997], "q = (0, 0, 3/2) ≡ (0, 1, 1/2)": [76, 81, 93, 93, 95, 95, 99, 99, 105, 105, 106, 108, 121, 121, 126, 126, 128, 134, 136, 136, 142, 142, 148, 156, 156, 158, 162, 162, 163, 164, 176, 176, 179, 179, 183, 192, 196, 197, 197, 200, 204, 204, 217, 218, 219, 219, 223, 223, 255, 255, 256, 256, 266, 268, 273, 273, 287, 287, 298, 302, 376, 378, 378, 379, 387, 387, 397, 397, 397, 403, 406, 406, 460, 460, 461, 461, 461, 470, 482, 482, 486, 486, 507, 512, 553, 553, 553, 566, 566, 583, 584, 588, 595, 595, 598, 598, 608, 613, 613, 619, 619, 630, 868, 868, 868, 869, 869, 869, 892, 892, 895, 897, 900, 900, 906, 919, 919, 919, 926, 926, 965, 966, 966, 987, 987, 987]}, "dispersion_cm-1": {"(ζ, 0, 0)": {"ζ = 0": [0, 0, 0, 75, 75, 78, 78, 88, 88, 96, 96, 99, 109, 109, 110, 111, 113, 126, 137, 137, 137, "…", 954, 959, 966, 976, 1005], "ζ = 3/4*": [48, 55, 74, 77, 83, 89, 91, 92, 97, 99, 102, 105, 109, 112, 115, "…", 955, 971, 982, 985, 993], "ζ = 3/2": [43, 50, 71, 74, 80, 81, 90, 98, 99, 100, 103, 106, 109, 110, 116, "…", 957, 965, 983, 989, 991]}, "(ζ, ζ, 0)": {"ζ = 0": [0, 0, 0, 75, 75, 78, 78, 88, 88, 96, 96, 99, 109, 109, 110, 111, 113, 126, 137, 137, 137, "…", 954, 959, 966, 976, 1005], "ζ = 1/3*": [36, 40, 73, 76, 81, 83, 90, 93, 98, 99, 101, 105, 108, 109, 112, "…", 960, 963, 979, 985, 997], "ζ = 1/2": [43, 50, 71, 74, 80, 81, 90, 98, 99, 100, 103, 106, 109, 110, 116, "…", 957, 965, 983, 989, 991]}, "(0, 0, ζ)": {"ζ = 0": [0, 0, 0, 75, 76, 78, 78, 88, 88, 96, 96, 99, 109, 109, 110, 110, 113, 126, 137, 137, 137, 141, 141, 148, "…", 951, 951, 954, 959, 976, 976, 1000], "ζ = 3/4*": [65, 70, 70, 76, 83, 83, 92, 92, 97, 97, 98, 105, 110, 110, 111, 122, 122, 126, 136, 136, 142, 146, 146, "…", 926, 926, 931, 931, 942, 942, 979, 987, 987, 987], "ζ = 3/2": [76, 81, 93, 93, 95, 95, 99, 99, 105, 105, 106, 108, 121, 121, 126, 126, 128, 134, 136, 136, 142, 142, 147, "…", 926, 926, 965, 966, 966, 987, 987, 987]}}, "density_of_states": {"bin_width_cm-1": 100, "percent_of_modes": [7, 22, 18, 8, 10, 10, 5, 0, 8, 11, 0]}, "mean_frequency_cm-1": 425, "mean_frequency_by_element_cm-1": {"Zn": 191, "Si": 585, "O": 501}, "debye_temperature_of_the_mean_frequency_K": 814, "widest_gap_cm-1": 237, "branch_groups": [{"branches": 60, "range_cm-1": [0, 304], "kinetic_energy_percent": {"Zn": 53, "O": 41}}, {"branches": 12, "range_cm-1": [365, 408], "kinetic_energy_percent": {"O": 51, "Si": 32, "Zn": 18}}, {"branches": 12, "range_cm-1": [451, 521], "kinetic_energy_percent": {"O": 74, "Si": 19}}, {"branches": 3, "range_cm-1": [549, 556], "kinetic_energy_percent": {"O": 90}}, {"branches": 15, "range_cm-1": [566, 630], "kinetic_energy_percent": {"O": 87}}, {"branches": 6, "range_cm-1": [867, 873], "kinetic_energy_percent": {"O": 94}}, {"branches": 18, "range_cm-1": [891, 1005], "kinetic_energy_percent": {"O": 62, "Si": 38}}], "zero_point_energy_meV_per_atom": 79.0, "vibrational_free_energy_meV_per_atom": {"50 K": 79, "100 K": 77, "200 K": 68, "298 K": 52, "600 K": -29, "1000 K": -191}, "vibrational_entropy_J_per_K_mol_atoms": {"50 K": 1.3, "100 K": 4.9, "200 K": 12.3, "298 K": 18.5, "600 K": 32.6, "1000 K": 44.5}, "isochoric_heat_capacity_J_per_K_mol_atoms": {"50 K": 3.0, "100 K": 7.7, "200 K": 13.8, "298 K": 17.5, "600 K": 22.3, "1000 K": 23.9}, "isochoric_specific_heat_at_298_K_J_per_g_K": 0.549, "mean_on_site_force_constant_N_per_m": {"Zn": 191, "Si": 719, "O": 307}, "rms_displacement_along_one_axis_at_298_K_Å": {"Zn": 0.087, "Si": 0.074, "O": 0.095}, "rms_displacement_along_one_axis_at_0_K_Å": {"Zn": 0.043, "Si": 0.041, "O": 0.058}, "rms_displacement_by_axis_at_298_K_Å": {"Zn": {"c": 0.081, "perpendicular to c": 0.09}, "Si": {"c": 0.068, "perpendicular to c": 0.076}, "O": {"c": 0.087, "perpendicular to c": 0.099}}}, "measured": ["The measured heat capacity is 17.61 J/(K·mol of atoms), at 298 K (quoted by the CRC Handbook of Chemistry and Physics, 2000).", "The measured standard entropy is 18.77 J/(K·mol of atoms), at 298 K (quoted by the CRC Handbook of Chemistry and Physics, 2000).", "A measured heat capacity is at constant pressure, and so tends to lie above one at constant volume. It also includes any share of the spins and of the conduction electrons.", "A measured entropy includes any share of the spins and of the conduction electrons, and what expansion adds, which a value at a fixed volume leaves out.", "Measured: Debye temperature 815 K (willemite, 298 K, calorimetric, effective value from heat capacity at room temperature).", "Measured: Debye temperature 815 K (willemite, 298 K, calorimetric, effective value from room-temperature heat capacity).", "Measured: heat capacity 123.3 J/(mol K) (298.15 K, evaluated compilation).", "Measured: heat capacity 123.34 J/(mol K) (willemite, 298 K).", "Measured: standard entropy 131.4 J/(mol K) (298.15 K, evaluated compilation).", "Measured: standard entropy 31.4 cal/(mol K) (single crystal, 298.15 K).", "Measured: standard entropy 131.4 J/(mol K) (hexagonal, 298 K)."], "ground_state": {"method": "r²SCAN", "program": "dft", "energy_above_hull_meV_per_atom": 0, "magnetic_order": "none"}, "notes_on_the_results": {"notes": ["The zone's boundary is listed only where a wave doubles the cell. The softest mode there has 61% of its kinetic energy on Zn, 28% on O and 11% on Si, and moves the atoms mostly perpendicular to c."]}, "run_times": {"this_property": ["r²SCAN single point, 190 runs: from 9 s (42 atoms, 32 k-points) to 60 s (84 atoms, 16 k-points) on 16 vCPUs (AMD EPYC), summing to 1.7 h.", "r²SCAN DFPT permittivity and Born charges with their ground state (42 atoms, 3×3×3 k-mesh, further k-points of its own for the field's response): 3.5 min on 4 vCPUs (Intel Xeon Platinum 8488C).", "phonopy, phonon spectrum and thermal properties from given force constants (42 atoms): 11 s on 4 vCPUs (AMD EPYC).", "phonopy, phonon density of states from given force constants (42 atoms): 5 s on 4 vCPUs (AMD EPYC).", "phonopy, phonon dispersion from given force constants (42 atoms): 2 s on 4 vCPUs (AMD EPYC).", "Together these used 27 vCPU-hours."]}}